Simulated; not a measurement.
{"formula": "RbCoMoCl6", "space_group": "C2", "property": "refractive index and optical absorption", "method": {"name": "r²SCAN+U+rVV10 by independent particles, moved to HSE06's gap, without excitons, local fields, phonons or spin–orbit coupling", "program": "dft", "known_error": "We have no test on magnets, and in our tests on 54 other crystals with direct gaps over 1.2 eV, it missed the refractive index measured below the gap by 3% on average."}, "notes": ["In a magnet one shift for all transitions is crude, and those within an ion's own shell, which colour many such crystals, are missing.", "The onsets share the error of HSE06's gap. In our tests on 44 magnetic insulators of 3d metals, HSE06 missed the measured gap, mostly an edge of absorption, by 0.7 eV on average, and was usually too wide.", "Coordinates of k are in the reciprocal axes of the conventional cell.", "The remaining notes are on the crystal's structure and ground state.", "The crystal's structure is within 0.1 Å of space group P312.", "r²SCAN+U+rVV10 can choose the wrong magnetic order, or give one to a crystal that really has none.", "With a U, an order of the d orbitals can distort a crystal far more than it really does."], "caution": "Some of these results are doubtful; see the notes after them.", "structure": {"cell": {"a": 6.314, "b": 11.01, "c": 7.334, "beta": 90.04}, "sites": [["Rb", "2a", 0, 0, 0], ["Co", "2b", 0, 0.667, 0.5], ["Mo", "2b", 0, 0.3339, 0.5], ["Cl", "4c", 0.1334, 0.5015, 0.6922], ["Cl", "4c", 0.1778, 0.819, 0.6897], ["Cl", "4c", 0.1817, 0.1809, 0.691]], "relaxed_in": "r²SCAN+U+rVV10 (U = 2.3 eV on Co and 2.7 eV on Mo)", "starting_structure": "a calculated one from the Alexandria database"}, "values": {"refractive_index_at_long_wavelengths": 1.78, "electronic_permittivity": 3.16, "refractive_index_at_589_nm": 1.82, "refractive_index_at_589_nm_by_polarisation": {"along c": 1.79, "along a": 1.83, "along b": 1.83}, "birefringence_at_long_wavelengths": 0.032, "birefringence_at_589_nm": 0.039, "abbe_number": 27, "onset_of_direct_absorption_at_1_per_μm_eV": 3.41, "onset_above_band_gap_eV": 0.11, "onset_of_direct_absorption_at_10_per_μm_eV": 5.36, "direct_absorption_at_589_nm_per_μm": 0, "efficiency_of_an_ideal_solar_cell_0.5_μm_thick_by_direct_absorption_percent": 1.1}, "ground_state": {"method": "r²SCAN+U+rVV10", "program": "dft", "energy_above_hull_meV_per_atom": 24, "magnetic_order": "ferrimagnetic"}, "notes_on_the_results": {"notes": ["Every transition is moved up by 0.43 eV, which makes the least direct gap 3.33 eV, as in HSE06. The band gap in HSE06 is 3.30 eV, and without phonons nothing is absorbed between the two.", "The transition across r²SCAN+U+rVV10's least direct gap, at the zone-boundary point k = (0, 1, 0), is forbidden or nearly so: its Kane energy 2|p|²/m is under 0.01 eV. The first transition at that point whose mean Kane energy is 1 eV or more lies 2.37 eV higher.", "Some polarisation reaches 1 per μm at 3.40 eV, but from 3.87 to 4.10 eV none does, and only at 4.14 eV do they all. The first polarisation lies along b and the last at 16° from a, 90° apart. In between, the strongest absorption falls back to 0.03 per μm, at 3.99 eV.", "Up to 10 eV, the mean ε₂, smoothed by 0.1 eV, has peaks of 0.44 at 4.6 eV, 3.6 at 6.1 eV and 3.4 at 7.6 eV.", "A weaker band lies below the main absorption, and the onset at 1 per μm may be either's.", "The remaining notes are on the crystal's structure and ground state.", "The crystal's relaxation began in space group P312 with 9 atoms in the primitive cell, and didn't keep that symmetry.", "The gap in r²SCAN+U+rVV10 may be too narrow, but a U on Mo or W can also open a gap in a crystal that is really a metal."]}, "run_times": {"this_property": ["HSE06 single point with band energies, 2 runs (9 atoms, 36 k-points, bands at 6 k-points, spin-polarised): 77 to 89 s each on 16 vCPUs (Intel Xeon).", "PBEsol+U single point, 2 runs (9 atoms, 12 k-points, spin-polarised): 4 to 5 s each on 4 vCPUs (AMD EPYC).", "PBEsol+U search for the lowest filling of the orbitals (9 atoms, 12 k-points, spin-polarised, light settings): 12 s on 4 vCPUs (AMD EPYC).", "r²SCAN+U+rVV10 single point with independent-particle optics (9 atoms, 160 k-points, 80-point k-mesh for the optics, 97 bands, k·p interpolation between the k-points, spin-polarised): 31 s on 16 vCPUs (AMD EPYC).", "r²SCAN+U+rVV10 single point with independent-particle optics (9 atoms, 160 k-points, 1 k-point for the optics, 30 empty bands, spin-polarised): 84 s on 16 vCPUs (Intel Xeon).", "Together these used 76 vCPU-minutes."]}}